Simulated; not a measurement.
{"formula": "Ge7F16", "space_group": "Cc", "property": "surface energy and band edges", "of": {"face": "(1 0 0)", "terminations": ["F, with F at 0.67 Å and GeF at 1.01 Å beneath it as cut", "F, with Ge at 0.08 Å and F at 0.45 Å beneath it as cut"]}, "method": {"name": "r²SCAN+rVV10 on a slab", "program": "dft"}, "notes": ["The cut parts a slightly buckled plane of atoms, and a face that ends in the whole plane can have very different values.", "The cut breaks 8.1 Ge–F (1.97 to 2.22 Å) bonds per nm², besides 5.4 Ge–F (2.46 to 2.61 Å) contacts, for the two new faces together.", "The slab's two sides differ, so its energy and stress are their means, and any pair of numbers is in the order of the terminations.", "The slab is bare and stoichiometric. A learned potential (PET-OMat) chose its cut.", "The remaining notes are on the crystal's structure and ground state.", "The gap of a halide in r²SCAN+rVV10 is typically 25 to 35% too narrow, by our tests."], "caution": "Some of these results are doubtful; see the notes after them.", "structure": {"cell": {"a": 17.753, "b": 7.405, "c": 10.041, "beta": 89.93}, "sites": [["Ge", "4a", 0, 0.0583, 0], ["Ge", "4a", 0.0712, 0.4144, 0.6649], ["Ge", "4a", 0.1373, 0.1462, 0.2889], ["Ge", "4a", 0.2181, 0.3239, 0.95], ["Ge", "4a", 0.282, 0.1679, 0.5973], ["Ge", "4a", 0.3529, 0.3911, 0.2349], ["Ge", "4a", 0.4257, 0.0692, 0.8897], ["F", "4a", 0.0624, 0.1428, 0.4365], ["F", "4a", 0.069, 0.3287, 0.2165], ["F", "4a", 0.0784, 0.0234, 0.7126], ["F", "4a", 0.138, 0.4568, 0.9039], ["F", "4a", 0.1598, 0.143, 0.0077], ["F", "4a", 0.2186, 0.4269, 0.1117], ["F", "4a", 0.2189, 0.2257, 0.7831], ["F", "4a", 0.2802, 0.4941, 0.3898], ["F", "4a", 0.3004, 0.1954, 0.9901], ["F", "4a", 0.338, 0.023, 0.7026], ["F", "4a", 0.3481, 0.3659, 0.6574], ["F", "4a", 0.3734, 0.136, 0.4486], ["F", "4a", 0.4312, 0.4956, 0.3457], ["F", "4a", 0.4464, 0.3779, 0.0875], ["F", "4a", 0.4896, 0.1147, 0.292], ["F", "4a", 0.4931, 0.0079, 0.0452]], "relaxed_in": "r²SCAN+rVV10", "starting_structure": "a calculated one from the Materials Project", "slab": {"atoms": 138, "thickness_A": 26.6, "surface_cell": {"a": 7.4, "b": 10.04, "gamma": 90.0}}}, "values": {"mean_surface_energy_J_per_m2": null, "ionisation_energy_eV": null, "electron_affinity_eV": null}, "ground_state": {"method": "r²SCAN+rVV10", "program": "dft", "energy_above_hull_meV_per_atom": 9, "magnetic_order": "none"}, "notes_on_the_results": {"notes": ["As cut, the slab has an electric field inside, from a polar cut or from charge that passes between its sides, and it wasn't relaxed. Another termination of this face needn't have one. Such a field tilts a slab's levels, and makes its energy depend on its thickness. So its figures are unreliable, and none is given as a value."], "on_the_method": {"known_error": "None applies, since it gives no value."}}, "run_times": {"this_property": ["The learned potential PET-OMat, first guess at the structure, which DFT may not use (46 atoms): 18 s on 4 vCPUs (AMD EPYC).", "The learned potential PET-OMat, screening and relaxations of candidate slabs, 6 runs: from 2.1 min (at most 128 atoms, 1 face) to 11 min (at most 200 atoms, 8 faces) on 16 vCPUs, summing to 33 min.", "r²SCAN+rVV10 single point, 31 runs: from 13 s (46 atoms, 3×3×3 k-mesh) to 22 min (138 atoms, 48 k-points, cell with vacuum) on 16 vCPUs, summing to 2.3 h.", "r²SCAN+rVV10 relaxation in a fixed cell, 2 runs (6 k-points, cell with vacuum): 3.0 min (92 atoms, 12 steps) and 9.7 min (138 atoms, 20 steps) on 16 vCPUs (AMD EPYC).", "r²SCAN+rVV10 single point with band energies, 2 runs: 10 s (46 atoms, 12 k-points, bands at 1 k-point) and 5.4 min (138 atoms, 6 k-points, bands at 17 k-points, cell with vacuum) on 16 vCPUs (AMD EPYC).", "HSE06 single point with band energies (46 atoms, 12 k-points, bands at 1 k-point): 43 s on 32 vCPUs (AMD EPYC).", "Together these used 51 vCPU-hours.", "These runs were for 11 cuts of its faces together."]}}